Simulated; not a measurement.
{"formula": "Mg2ZnAl2", "space_group": "C2/c", "property": "Bader charges", "method": {"name": "r²SCAN, with Bader's analysis of the density", "program": "our DFT code", "known_error": "In our tests on over 100 crystals, our DFT code's and VASP's mean charges of an element differed by 0.01 e in the median, and by about 0.3 e at most, in perchlorates, where our DFT code's match a calculation with all the electrons."}, "notes": ["A Bader charge is not an oxidation state: in a salt it's usually smaller, and in an alloy it also counts how the atoms share the space.", "Our own script averages the atoms' charges, and gives any maximum of the density on a bond between two like atoms of a non-metal or metalloid to those atoms.", "Electrons between the atoms, as in an electride, count as an atom's unless the density has a maximum there."], "structure": {"cell": {"a": 11.073, "b": 7.106, "c": 4.925, "beta": 95.09}, "sites": [["Mg", "8f", 0.0999, 0.1669, 0.0245], ["Zn", "4e", 0, 0.5065, 0.25], ["Al", "8f", 0.2002, 0.4131, 0.5327]], "relaxed_in": "r²SCAN", "starting_structure": "a calculated one from the Alexandria database"}, "values": {"mean_charges_e": {"Mg": 1.1, "Zn": -1.65, "Al": -0.28}, "mean_basin_volumes_Å3": {"Mg": 12.3, "Zn": 25.8, "Al": 23.1}}, "ground_state": {"method": "r²SCAN", "program": "our DFT code", "energy_above_hull_meV_per_atom": 90, "magnetic_order": "none"}, "run_times": {"this_property": ["Our DFT code, r²SCAN single point with Bader charges (10 atoms, 480 k-points): 8 s on 16 vCPUs (AMD EPYC)."]}}